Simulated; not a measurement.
{"formula": "Tb5Ga3", "space_group": "I4/mcm", "property": "magnetic moments under pressure", "method": {"name": "r²SCAN, from cells of slightly less and more volume with the shape and atoms relaxed, at 0 K", "program": "our DFT code", "known_error": "In our tests of r²SCAN on three strongly magnetic metals, the net moment's fall with pressure was within 12% of the measured one in two of them, but three times too small in YFe₂, and in 29 crystals whose d ln m/d ln V was 1 or more, another meta-GGA found no magnetic order in half, and typically differed by a factor of two in the rest; none of those tests used our PAW files with 4f in the core."}, "notes": ["The remaining notes are on the crystal's structure and ground state.", "Tb is calculated as trivalent, with its 4f electrons held in the core, so their moment and levels are left out. Its PAW file is pslibrary's, regenerated with an added f projector that was set by agreement with VASP."], "caution": "The crystal's structure or ground state is in some doubt; see the notes after the results.", "values": {"log_moment_slope_with_log_volume": null, "hydrostatic_bulk_modulus_GPa": 59.1}, "structure": {"cell": {"a": 7.637, "c": 14.173}, "sites": [["Tb", "4c", 0, 0, 0], ["Tb", "16l", 0.1712, 0.6712, 0.1471], ["Ga", "4a", 0, 0, 0.25], ["Ga", "8h", 0.3797, 0.8797, 0]], "relaxed_in": "r²SCAN", "starting_structure": "a calculated one from the Materials Project"}, "ground_state": {"method": "r²SCAN", "program": "our DFT code", "energy_above_hull_meV_per_atom": 14, "magnetic_order_without_4f_moments": "ferromagnetic", "kind_of_order_is_decided_in_this_method": false}, "notes_on_the_results": {"notes": ["With 2% less and more volume (steps of 0.02 in ln V), and the shape and atoms relaxed, in the same magnetic order, the pressure changes by +1.22 and −1.15 GPa, which is a bulk modulus of 59.1 GPa. Each 1% of volume changes a by 0.26% and c by 0.48%.", "The remaining notes are on the crystal's structure and ground state.", "The magnetic order is undecided, since the lowest states are too close to rank with confidence. DFT often gives a metal weak moments, outside its 4f shells, that the real one lacks, so this one's may not be real. In the real crystal, ordered 4f spins can induce such weak moments, and set their order.", "Its lanthanide's own metal may have a lower magnetic order or stacking than we have counted, which could raise the energy above the hull slightly."]}, "run_times": {"this_property": ["Our DFT code, r²SCAN relaxation in a fixed cell, 7 runs (16 atoms, 245 k-points, spin-polarised): from 46 s (1 step) to 1.7 min (3 steps) on 16 vCPUs (AMD EPYC), summing to 8.5 min."]}}